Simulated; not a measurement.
{"formula": "CoNiSb4", "space_group": "P2/m", "property": "electric field gradients and quadrupole couplings", "method": {"name": "r²SCAN", "program": "our DFT code", "known_error": "In our tests on 74 crystals, 83 quadrupole couplings of various elements lay typically 10% from the measured ones, and within 25% four times in five, though small ones can be far off."}, "notes": ["The gradients are for atoms at rest. Vzz is the tensor's principal value of largest size. A coupling is the size of eQVzz/h, for the isotope's tabulated quadrupole moment Q (Stone, IAEA, INDC(NDS)-0833, 2021). A site's number counts its element's sites in the structure's order.", "Spin–orbit coupling is left out, which can move the gradients at and beside Sb. In our tests it moved some heavy elements' by next to nothing, and Bi's in Bi₂Se₃ by over half.", "The gradient at Ni is less sure than the known error says. In our repeats of gradients over 0.3 × 10²¹ V/m² that passed our other checks, our DFT code's and VASP's sizes differed by over a quarter at 17 of 48 sites of Ni and 12 of 44 of Ir, against 4% of all others.", "The remaining notes are on the crystal's structure and ground state.", "r²SCAN puts the magnetic metals Cr, Fe and Co too low in energy beside many of their compounds, so one that has been made can seem unstable, most of all where that element is among its competing phases."], "caution": "Some of these results are doubtful; see the notes after them.", "values": {"sites": {"Co": {"Vzz_1e21_V_per_m2": -1.38, "asymmetry": 0.27, "isotope": "59Co", "quadrupole_coupling_size_MHz": 14.0, "highest_NQR_line_MHz": 2.97}, "Ni": {"Vzz_1e21_V_per_m2": -1.95, "asymmetry": 0.06, "isotope": "61Ni", "quadrupole_coupling_size_MHz": 7.62, "highest_NQR_line_MHz": 3.81}, "Sb1": {"Vzz_1e21_V_per_m2": -15.5, "asymmetry": 0.41, "Vzz_axis": "towards a neighbouring Co", "isotope": "121Sb", "quadrupole_coupling_size_MHz": 204, "highest_NQR_line_MHz": 59.3}, "Sb2": {"Vzz_1e21_V_per_m2": 11.7, "asymmetry": 0.38, "Vzz_axis": "at 78° to its shortest bond (to Co)", "isotope": "121Sb", "quadrupole_coupling_size_MHz": 154, "highest_NQR_line_MHz": 45.0}}}, "structure": {"cell": {"a": 5.288, "b": 3.71, "c": 6.323, "beta": 89.87}, "sites": [["Co", "1a", 0, 0, 0], ["Ni", "1h", 0.5, 0.5, 0.5], ["Sb", "2m", 0.2098, 0, 0.6444], ["Sb", "2n", 0.284, 0.5, 0.1377]], "relaxed_in": "r²SCAN", "starting_structure": "a calculated one from the Open Quantum Materials Database"}, "ground_state": {"method": "r²SCAN", "program": "our DFT code", "energy_above_hull_meV_per_atom": 33, "magnetic_order": "none"}, "notes_on_the_results": {"notes": ["By Löwdin's projections, Sb1's p orbital along the axis of Vzz holds 1.19 electrons, and the two across it 1.07 each on average; Sb2's p orbital along the axis of Vzz holds 1.02 electrons, and the two across it 1.16 each on average. These counts move charge from anions to cations, so they compare only between sites with like neighbours, and to about 0.03 electron. In our tests an imbalance of under 0.2 electron followed the gradient poorly.", "At Co and Ni, a coarser mesh of k-points may change the gradient by up to a quarter, or by 0.04 × 10²¹ V/m² where it is small."]}, "run_times": {"this_property": ["Our DFT code, r²SCAN single point with electric field gradients, 2 runs (6 atoms): 19 s (1,440 k-points) and 29 s (3,168 k-points) on 16 vCPUs (AMD EPYC).", "Our DFT code, r²SCAN single point (6 atoms, 700 k-points): 43 s on 4 vCPUs (AMD EPYC).", "Together these used 16 vCPU-minutes."]}}